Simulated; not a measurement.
{"formula": "MnCl2", "space_group": "R-3m", "property": "band gap", "method": {"name": "HSE06, without phonons or spin–orbit coupling", "program": "dft", "known_error": "We have no test on such salts of divalent manganese, and in our tests on ten ionic halides without moments, to which it gave 4 to 6 eV, HSE06 was 1.1 to 2.6 eV narrower than the measured band gap."}, "notes": ["Whether the gap is direct is judged in the zone of the magnetic cell, which is twice as large as the crystal's primitive cell and folds its bands.", "Excitations within a partly filled d shell can absorb light far below this gap.", "The remaining notes are on the crystal's structure and ground state.", "r²SCAN+U+rVV10 can choose the wrong magnetic order, or give one to a crystal that really has none."], "structure": {"cell": {"a": 3.692, "c": 17.423}, "sites": [["Mn", "3a", 0, 0, 0], ["Cl", "6c", 0, 0, 0.2536]], "relaxed_in": "r²SCAN+U+rVV10 (U = 1.7 eV on Mn)", "starting_structure": "a calculated one from the Materials Project"}, "values": {"band_gap_eV": 4.67, "gap_type": "indirect", "least_direct_gap_eV": 4.78, "sizes_of_the_largest_moments_within_atomic_spheres_μB": {"Mn": 4.51}}, "ground_state": {"method": "r²SCAN+U+rVV10", "program": "dft", "energy_above_hull_meV_per_atom": 0, "band_gap_eV": 3.92, "magnetic_order": "antiferromagnetic"}, "run_times": {"this_property": ["HSE06 single point with band energies (6 atoms, 49 k-points, bands at 3 k-points, spin-polarised): 12 s on 16 vCPUs (AMD EPYC)."]}}